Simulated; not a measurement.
{"property": "XPS core-level shifts at a defect", "host": "β-Si₃N₄", "formula": "Si3N4", "space_group": "P6_3/m", "defect": "Si on a site of N next to a vacancy of N", "symbol": "Si_N–v_N(+2)", "charge": 2, "series": ["Core-level shifts of the host's atoms around native defects in β-Si₃N₄"], "method": "Every value is calculated by DFT, and not measured, in the plane-wave PAW program VASP 6.6.1. The cell has 168 sites, on a lattice from r²SCAN in our DFT code, with one mean-value k-point, a cutoff of 410 eV and the PAW files N and Si_GW. The start is the lowest state of this charge in an earlier search of many sites, shapes and spins, in r²SCAN and HSE06. Its relaxation is in the meta-GGA r²SCAN, as a closed shell. That state's bonds, charges and core levels are used to choose at most three atoms, within 5.5 Å of the defect. On that structure, r²SCAN, the screened hybrid HSE06 and the GGA PBEsol give each one's binding energy as the difference of two total energies (ΔSCF), without and with a whole core hole. Its electron leaves the cell, the valence electrons relax, and the atoms and the other core electrons are held. The hole has no spin, and there is no spin–orbit coupling. Such an energy holds a constant of the PAW file, so only its shift is given, from a reference in the same supercell. Our own code aligns each cell with the perfect one by its far atoms' core levels, and takes out the potential of a charged defect's images, as Kumagai and Oba's point charges (Phys. Rev. B 89, 195205) in the crystal's calculated static permittivity. Bader charges are from critic2, with the smooth valence density summed in the whole density's basins, so they can differ from all-electron ones. The warm-ups start from neutral atoms' density, which in a charged cell draws a harmless warning from VASP's mixer (BRMIX).", "definitions": "A positive shift is to a higher binding energy. It's that between two peaks of one sample, with one Fermi level, in the limit of few defects. A defect that moves the Fermi level also moves all the peaks together, which isn't counted. A charged defect's own potential is counted, with no screening by free carriers or by a nearby defect of the other sign. The initial-state part is from the Kohn–Sham core level in the ground state, and the screening part is the rest, which is negative where the electrons screen the hole better than at the reference. The final state is the one that an SCF with a closed shell reached, and there are no satellites, widths or intensities. Few atoms lie beside a dilute defect, so a shift doesn't show that its peak could be seen. A small v is a vacancy.", "lab_check": "This method missed its lab check, whose mark was a mean miss of 25%. On 36 shifts of a host's atom with one or two known bonds changed, r²SCAN's mean miss was 0.63 eV, or 56% of the measured shifts' mean size (59% in HSE06 and 52% in PBEsol). Of the 34 that were measured at 0.3 eV or more, it gave 33 the right sign and 1 almost no shift, but it gave the smaller shift of Si–H in silicon the wrong sign. All are lines of O, C, Si, Ge or As, so no metal's line was checked, and none was measured at a lone defect in a bulk crystal. They are of the same bond at a surface, at an interface or in a film, where its strain, screening and charge differ. Our shift was too large in 13 of the 14 where our defect was charged (mostly O–H), and too small in 15 of the 22 where it was neutral. On 6 shifts between two forms of a guest, mostly in heavily doped or implanted samples, r²SCAN's mean miss was 2.55 eV (89%), with every sign right. Most of that miss is from two shifts in SiO₂ between forms of opposite charge, which it made about 2.5 times too large.", "known_error": "In our tests in r²SCAN, a cell about twice as large moved 35 shifts at 16 charged defects by a mean 0.02 eV (1.5% of their mean size) and at most 0.08, and 12 shifts at 6 neutral ones by a mean 0.04 eV (6%) and at most 0.15, at a deep defect in silicon. A cutoff of 600 eV with harder PAW files for the light elements moved 20 shifts by a mean 0.01 eV (0.7%). Like atoms' core levels in the perfect cells differ by up to 0.04 eV, and mostly by under 0.01, so a shift of under 0.1 eV means little. Searching 61 defects again, with three times the random moves, found a lower state at 7 of their 183 stable charges (4%).", "notes": ["In r²SCAN 2.50 electrons lie in Bader basins with no nucleus, in the vacancy or in bonds, and no atom's charge counts them.", "In our tests on a few gas molecules, the frozen core of this PAW file for Si made Si 2p shifts about 10% larger than all-electron ΔSCF's in PySCF with bonds to F or Cl, and about 20% with bonds to O."], "lines": [{"line": "Si 2p", "atom": "Si1", "which": "part of the defect itself, on no site of Si's own or sharing one", "neighbours_in_r²SCAN": "1 N at 1.91 Å and 3 Si at 2.18 to 2.19 Å", "Bader_charge_in_r²SCAN_e": 1.76, "against": "the line of Si in the perfect crystal", "agreement_between_methods": "The three methods agree on the sign. They span 0.28 eV, or 14% of their mean size.", "parts_in_r²SCAN_eV": {"initial_state": -1.47, "screening": -0.64}, "alignment_and_images_included_in_r²SCAN_eV": 0.86, "reference_sites_in_r²SCAN": [{"neighbours": "4 N at 1.73 to 1.74 Å", "Bader_charge_e": 3.08}]}, {"line": "N 1s", "atom": "N4", "which": "the N whose bonds the defect changes most, or one of several such, which is on or near a site of its own, 1.9 Å from the nearest part of the defect", "neighbours_in_r²SCAN": "4 Si at 1.86 to 1.92 Å", "Bader_charge_in_r²SCAN_e": -2.3, "against": "the line of N on the same kind of site in the perfect crystal", "shift_eV": {"r²SCAN": 2.33, "HSE06": 2.39, "PBEsol": 2.25}, "shift_from_the_mean_line_of_all_its_sites_eV": {"r²SCAN": 2.03, "HSE06": 2.09, "PBEsol": 1.96}, "agreement_between_methods": "The three methods agree on the sign. They span 0.14 eV, or 6% of their mean size.", "parts_in_r²SCAN_eV": {"initial_state": 2.91, "screening": -0.58}, "alignment_and_images_included_in_r²SCAN_eV": 0.85, "reference_sites_in_r²SCAN": [{"share": 0.75, "neighbours": "3 Si at 1.73 to 1.74 Å", "Bader_charge_e": -2.31, "shift_from_the_mean_eV": 0.1}, {"is_this_atom's": true, "share": 0.25, "neighbours": "3 Si at 1.73 Å", "Bader_charge_e": -2.31, "shift_from_the_mean_eV": -0.3}]}, {"line": "Si 2p", "atom": "Si7", "which": "of the Si at and around the defect, the one with the largest positive initial-state shift, which is on or near a site of its own, 2.6 Å from the nearest part of the defect", "neighbours_in_r²SCAN": "4 N at 1.68 to 1.94 Å", "Bader_charge_in_r²SCAN_e": 3.05, "against": "the line of Si in the perfect crystal", "shift_eV": {"r²SCAN": 1.31, "HSE06": 1.36, "PBEsol": 1.27}, "agreement_between_methods": "The three methods agree on the sign. They span 0.09 eV, or 7% of their mean size.", "parts_in_r²SCAN_eV": {"initial_state": 1.4, "screening": -0.09}, "alignment_and_images_included_in_r²SCAN_eV": 0.8, "reference_sites_in_r²SCAN": [{"neighbours": "4 N at 1.73 to 1.74 Å", "Bader_charge_e": 3.08}]}], "structure_in_r²SCAN": {"shape": "One Si lies 0.58 Å from a 3-fold site of N, with 1 N at 1.91 Å and 3 Si at 2.18 to 2.19 Å. A 3-fold site of N is empty, 2.55 Å from the Si. Of the host's other atoms, these have drawn together: Si–N from 3.11 to 1.94 Å. The empty site of N is of kind 1 of 2, which has 3 Si at 1.73 to 1.74 Å in the perfect crystal. The site of N that holds Si is of kind 2 of 2, which has 3 Si at 1.73 Å in the perfect crystal.", "largest_force_eV_per_Å": 0.03, "triplet_above_the_closed_shell_at_this_structure_and_k_point_eV": 2.37, "nearest_and_most_shifted_atoms": {"columns": "atom, x, y and z (Å from the defect's middle), Bader charge (e), and initial-state shift (eV; N 1s and Si 2p) from its own site in the perfect crystal, or for one of the defect's own atoms from its reference", "rows": ["Si1 -1.191 -0.118 -0.439 +1.76 -1.47", "Si2 0.752 0.784 -0.846 +2.06 +0.55", "Si3 0.514 0.661 1.719 +2.19 +1.37", "N4 -1.228 -0.112 1.476 -2.30 +2.91", "Si5 -1.430 -2.210 -0.990 +2.83 +0.18", "Si6 -2.914 1.109 -0.998 +2.81 +0.20", "Si7 3.561 -1.014 0.445 +3.05 +1.40", "N8 1.208 0.150 3.243 -2.29 +1.10", "N9 1.325 0.206 -2.393 -2.29 +1.06", "N10 0.148 2.344 1.859 -2.30 +1.00", "N11 -2.239 -2.605 0.484 -2.30 +0.78", "N12 -2.866 2.014 0.477 -2.31 +0.81", "N13 3.659 -0.115 1.882 -2.31 +1.08", "N14 0.311 2.441 -0.998 -2.30 +0.80", "N15 3.666 -0.123 -1.000 -2.31 +1.18", "N16 2.612 -2.397 0.427 -2.32 +1.27", "Si17 -1.440 -1.925 1.845 +3.06 +1.31", "Si18 -2.692 0.986 1.844 +3.06 +1.29", "N19 5.151 -2.130 0.446 -2.34 +2.33"]}, "primitive_cell_Å": ["0.0000 0.0000 -2.9061", "3.8027 -6.5865 0.0000", "-7.6055 0.0000 0.0000"], "supercell_matrix": [[0, 2, 1], [0, 1, -1], [-4, -1, 0]], "nearest_image_Å": 13.2}, "run_times": ["r²SCAN relaxation in VASP, with core levels and a triplet's single point (167 atoms): 988 s on 16 vCPUs (Intel Xeon).", "r²SCAN relaxation of the perfect cell in VASP, with core levels and Bader charges (168 atoms): 447 s on 16 vCPUs (AMD EPYC).", "r²SCAN single point in VASP, and its Bader charges in critic2, 2 runs (167 to 168 atoms): 265 to 339 s each on 16 vCPUs (AMD EPYC).", "r²SCAN single points without a core hole and with each, in VASP, from a semilocal warm-up, 3 runs (167 to 168 atoms): 382 to 930 s each on 16 vCPUs (AMD EPYC).", "HSE06 single point without a core hole, in VASP, from a semilocal warm-up, 2 runs (167 to 168 atoms): 684 to 1,036 s each on 16 vCPUs (AMD EPYC, Intel Xeon).", "HSE06 single point with a core hole, in VASP, from a semilocal warm-up, 6 runs (167 to 168 atoms): 758 to 1,169 s each on 16 vCPUs (AMD EPYC, Intel Xeon).", "PBEsol single points without a core hole and with each, in VASP, from a semilocal warm-up, 3 runs (167 to 168 atoms): 148 to 427 s each on 16 vCPUs (AMD EPYC, Intel Xeon).", "PBEsol single point without a core hole, in VASP, from a semilocal warm-up (168 atoms): 168 s on 16 vCPUs (AMD EPYC)."]}